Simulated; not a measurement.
{"formula": "HfCo2", "space_group": "Fd-3m", "property": "magnetic ordering temperature, exchange couplings and magnons", "method": {"name": "r²SCAN linear response, with a classical Monte Carlo", "program": "The DFT code and UppASD 6.0.2"}, "notes": ["The spins are turned slightly, with all the electrons free to relax, and the energy is mapped on E = −Σ J e·e over pairs of unit vectors, so a positive J favours parallel spins.", "The Curie–Weiss temperature is much rougher than an ordering temperature, and can have the wrong sign where couplings compete.", "A coupling's neighbours are the number of such pairs that an atom of its first site has, on average.", "The values leave out spin–orbit coupling.", "The remaining notes are on the crystal's structure and ground state.", "r²SCAN puts the magnetic metals Cr, Fe and Co too low in energy beside many of their compounds, so one that has been made can seem unstable, most of all where that element is among its competing phases.", "r²SCAN can give a metal moments that are too large, or that the real one lacks, and can choose the wrong order."], "caution": "Some of these results are doubtful; see the notes after them.", "structure": {"origin_choice": 2, "cell": {"a": 6.89}, "sites": [["Hf", "8a", 0.125, 0.125, 0.125], ["Co", "16d", 0.5, 0.5, 0.5]], "relaxed_in": "r²SCAN", "starting_structure": "a measured one from the Crystallography Open Database"}, "values": {"curie_temperature_K": 612, "mean_field_temperature_K": 893, "curie_weiss_temperature_K": 893, "model_keeps_the_order": true, "magnon_bandwidth_meV": 630, "spin_wave_stiffness_meV_Å2": 447, "exchange_stiffness_pJ_per_m": 8.9, "mean_spins_with_what_they_induce_μB": {"Co": 1.01}, "chief_couplings": [{"pair": "Co–Co", "distance_Å": 2.44, "neighbours": 6, "J_meV": 33.6}, {"pair": "Co–Co", "distance_Å": 4.22, "neighbours": 12, "J_meV": 4.7}, {"pair": "Co–Co", "distance_Å": 4.87, "neighbours": 6, "J_meV": -1.6}, {"pair": "Co–Co", "distance_Å": 4.87, "neighbours": 6, "J_meV": 1.6}, {"pair": "Co–Co", "distance_Å": 5.45, "neighbours": 12, "J_meV": -1.6}, {"pair": "Co–Co", "distance_Å": 6.89, "neighbours": 6, "J_meV": -1.3}]}, "measured": ["Measurements find no magnetic order (quoted by Difalco et al., Journal of Alloys and Compounds, 2022)."], "ground_state": {"method": "r²SCAN", "program": "dft", "energy_above_hull_meV_per_atom": 22, "magnetic_order": "ferromagnetic"}, "notes_on_the_results": {"notes": ["In this calculation it is a metal. The moment on Hf (0.40 μB) counts as induced, and not as a spin. Induced moments are by Hirshfeld's partitioning.", "All of one atom's couplings add up to: Co +231 meV. The model fades them out between 12 and 24 Å, and each sum is of the faded ones, though the chief couplings are given whole.", "In the model this order is stable against every small turn, so no spiral, canting or other order lies lower.", "Moments this small change their size as they turn, which the model leaves out, so the temperatures may be wrong by a factor of two or more.", "The magnons are from linear spin-wave theory without anisotropy. The higher magnons would be broadened by the electrons' spin flips. The model holds these small moments at a fixed size, so its magnons may be far off.", "The response is on a k-mesh of 1,000 points, with a smearing of 0.1 eV.", "A metal's distant couplings converge slowly. In our test on 142 metals of up to 16 atoms, by the force theorem, a k-mesh 1.5 times as fine, with the couplings faded out by 36 Å, changed the mean-field temperature by a median 1%. It changed those stiffnesses and magnon speeds that we would give as values by a median 3%, and one in ten by over 14%, and it reversed the order's stability against small turns in 9 of the metals.", "The remaining notes are on the crystal's structure and ground state.", "Learned potentials relaxed some other structures of this formula and put them higher, and DFT didn't calculate them, so one may still be lower."]}, "run_times": {"this_property": ["r²SCAN single point (6 atoms, 6×6×6 k-mesh, spin-polarised, light settings): 9 s on 4 vCPUs (AMD EPYC).", "r²SCAN single point with exchange couplings (6 atoms, 10×10×10 k-mesh, spin-polarised): 8.1 min on 4 vCPUs (Intel Xeon).", "UppASD, classical Heisenberg Monte Carlo temperature scan with the model's ground state and spin waves (4 spins and 5,720 couplings per cell, supercells of some thousands of spins): 9.2 min on 4 vCPUs (AMD EPYC).", "Together these used 69 vCPU-minutes."]}}